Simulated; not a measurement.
{"formula": "LaAg2BiO2Se2", "space_group": "P4mm", "property": "Pockels effect", "method": {"name": "r²SCAN perturbation theory for χ⁽²⁾, the Raman tensors, the Born charges and the vibrations at Γ, in a clamped cell at 0 K and at low optical frequency", "program": "The DFT code, with our own scripts for combining those by Veithen, Gonze and Ghosez's formula", "known_error": "The error of these figures isn't known, since our tests against measurement counted no such run."}, "notes": ["Where a cation has a lone pair, as Pb, Bi and Sn can, r²SCAN can greatly overstate the polar distortion, as it did in PbTiO₃ and Sn₂P₂S₆.", "The values leave out spin–orbit coupling.", "The remaining notes are on the crystal's structure and ground state.", "The ground state's two gaps alone don't show whether spin–orbit coupling has inverted the bands.", "r²SCAN puts Cu's and Ag's filled d levels too high, so such a compound's gap is typically 0.6 to 1.1 eV too narrow, and can close.", "With spin–orbit coupling a gap in r²SCAN is usually too narrow, unless the bands are inverted, so it needn't be nearer the real one than the gap without."], "caution": "The crystal's structure or ground state is in some doubt; see the notes after the results.", "structure": {"cell": {"a": 4.066, "c": 9.49}, "sites": [["Ag", "2c", 0.5, 0, 0], ["La", "1a", 0, 0, 0.3693], ["Bi", "1b", 0.5, 0.5, 0.6255], ["O", "2c", 0.5, 0, 0.5044], ["Se", "1a", 0, 0, 0.8064], ["Se", "1b", 0.5, 0.5, 0.204]], "relaxed_in": "r²SCAN", "starting_structure": "a calculated one from the Open Quantum Materials Database"}, "values": {"largest_r_pm_per_V": null, "largest_n3r_pm_per_V": null, "largest_n3r_over_the_permittivity_along_the_field_pm_per_V": null}, "ground_state": {"method": "r²SCAN", "program": "dft", "energy_above_hull_meV_per_atom": 11, "magnetic_order": "none"}, "notes_on_the_results": {"notes": ["This run failed a check, so its figures are only in these notes, as calculated, and aren't given as values. A polar vibration, at 17 cm⁻¹, is too near zero to tell whether the crystal would distort, since for such a vibration a real frequency under 20 cm⁻¹ can't be told from an imaginary one. That vibration's kinetic energy is 62% Bi, 25% Se and 13% Ag. The polar vibrations' springs are so weak, above all that of the one at 17 cm⁻¹, that an error of 0.06 eV/Å² in the force constants could change the result by more than a quarter.", "The electrons' response keeps r²SCAN's own gap, which is about 0.8 eV on its k-mesh, though a mesh can miss the band edges. The cell is clamped, as above its acoustic resonances, so the part that a piezoelectric strain adds is left out.", "r in pm/V, with its electrons' and its ions' parts in brackets, and x, y and z along a, b and c: r₅₁ = −206 (−5.85, −200), r₁₃ = −5.41 (−5.13, −0.28), r₃₃ = +2.57 (+1.04, +1.53), and symmetry gives the rest.", "The largest coefficient for any polarisation of the light and direction of the field is 206 pm/V, for light polarised at θ = 45° from z, at any φ, and a field at θ = 90° and at the light's φ. The clamped permittivity along that field is 438.", "Of that coefficient, taken as positive, the electrons give +5.86 pm/V and the ions +200. The ions' largest part comes from the vibration at 17 cm⁻¹ (+181 pm/V, with its kinetic energy 62% on Bi, 25% on Se and 13% on Ag). An assumed error of 0.06 eV/Å² in the force constants could change the largest r by about 76.7 pm/V.", "The electrons' refractive index n at low frequency is 3.060 for light polarised across c and 2.866 along it. A field E changes the refractive index n by −n³rE/2.", "The product n³r reaches 5351 pm/V, for about the same light and field as r.", "The ratio of n³r to the clamped permittivity along the field reaches 30.1 pm/V, for light polarised at θ = 50° from z, at any φ, and a field at θ = 12° and at the light's φ. There n is 2.977, the clamped permittivity is 39.2, and r is 44.8 pm/V, of which the electrons give +3.78 pm/V and the ions +41.0. The ions' largest part comes from the vibration at 17 cm⁻¹ (+37.6 pm/V, with its kinetic energy 62% on Bi, 25% on Se and 13% on Ag). An assumed error of 0.06 eV/Å² in the force constants could change the r in the largest n³r over the permittivity by about 16.0 pm/V.", "The remaining notes are on the crystal's structure and ground state.", "In a separate calculation of its elastic constants at 0 K, a strain lowered the structure's energy, so it came out mechanically unstable. These values are for it undistorted."]}, "run_times": {"this_property": ["r²SCAN DFPT Raman tensors and χ⁽²⁾ with their ground state (8 atoms, 108 k-points, 1,014-point k-mesh for the density and further k-points of its own for the field's response): 5.1 min on 16 vCPUs (AMD EPYC).", "r²SCAN DFPT Γ-point phonons, permittivity and Born charges with their ground state (8 atoms, 144 k-points, 486-point k-mesh for the density and further k-points of its own for the field's response): 91 s on 16 vCPUs (AMD EPYC).", "r²SCAN DFPT Γ-point phonons with their ground state (8 atoms, 576 k-points): 72 s on 16 vCPUs (AMD EPYC).", "Together these used 2.1 vCPU-hours."]}}